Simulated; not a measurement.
{"formula": "Ca4GaSi3", "space_group": "Pmm2", "property": "electric field gradients and quadrupole couplings", "method": {"name": "r²SCAN", "program": "dft", "known_error": "In our tests on 74 crystals, 83 quadrupole couplings of various elements lay typically 10% from the measured ones, and within 25% four times in five, though small ones can be far off."}, "notes": ["The gradients are for atoms at rest. Vzz is the tensor's principal value of largest size. A coupling is the size of eQVzz/h, for the isotope's tabulated quadrupole moment Q (Stone, IAEA, INDC(NDS)-0833, 2021). A site's number counts its element's sites in the structure's order."], "caution": "Some of these results are doubtful; see the notes after them.", "values": {"sites": {"Ca1": {"Vzz_1e21_V_per_m2": 0.71, "asymmetry": 0.14, "isotope": "43Ca", "quadrupole_coupling_size_MHz": 0.699, "highest_NQR_line_MHz": 0.149}, "Ca2": {"Vzz_1e21_V_per_m2": -0.74, "asymmetry": 0.66, "isotope": "43Ca", "quadrupole_coupling_size_MHz": 0.726, "highest_NQR_line_MHz": 0.149}, "Ca3": {"Vzz_1e21_V_per_m2": 0.79, "asymmetry": 0.03, "isotope": "43Ca", "quadrupole_coupling_size_MHz": 0.781, "highest_NQR_line_MHz": 0.167}, "Ca4": {"Vzz_1e21_V_per_m2": -1.55, "asymmetry": 0.13, "isotope": "43Ca", "quadrupole_coupling_size_MHz": 1.53, "highest_NQR_line_MHz": 0.327}, "Ga": {"Vzz_1e21_V_per_m2": -2.23, "asymmetry": 0.01, "Vzz_axis": "along c", "isotope": "69Ga", "quadrupole_coupling_size_MHz": 9.23, "highest_NQR_line_MHz": 4.61}, "Si1": {"Vzz_1e21_V_per_m2": 3.37, "asymmetry": 0.84}, "Si2": {"Vzz_1e21_V_per_m2": 1.16, "asymmetry": 0.95}, "Si3": {"Vzz_1e21_V_per_m2": 3.36, "asymmetry": 0.89}}}, "structure": {"cell": {"a": 4.007, "b": 4.504, "c": 10.803}, "sites": [["Ca", "1a", 0, 0, 0], ["Ca", "1b", 0, 0.5, 0.4955], ["Ca", "1c", 0.5, 0, 0.2742], ["Ca", "1d", 0.5, 0.5, 0.7749], ["Ga", "1a", 0, 0, 0.7043], ["Si", "1b", 0, 0.5, 0.2027], ["Si", "1c", 0.5, 0, 0.5648], ["Si", "1d", 0.5, 0.5, 0.0705]], "relaxed_in": "r²SCAN", "starting_structure": "a calculated one from the Materials Project"}, "ground_state": {"method": "r²SCAN", "program": "dft", "energy_above_hull_meV_per_atom": 0, "magnetic_order": "none"}, "notes_on_the_results": {"notes": ["By Löwdin's projections, Ga's p orbital along the axis of Vzz holds 0.94 electrons, and the two across it 0.84 each on average. These counts move charge from anions to cations, so they compare only between sites with like neighbours, and to about 0.03 electron. In our tests an imbalance of under 0.2 electron followed the gradient poorly.", "At Ca1, Ca2, Ca3, Ca4, Si1, Si2 and Si3, a coarser mesh of k-points may change the gradient by up to a quarter, or by 0.04 × 10²¹ V/m² where it is small.", "Where the asymmetry is near 1, Vzz's sign and axis say little."]}, "run_times": {"this_property": ["r²SCAN single point with electric field gradients, 2 runs (8 atoms): 13 s (960 k-points) and 20 s (1,980 k-points) on 16 vCPUs (AMD EPYC).", "r²SCAN single point (8 atoms, 432 k-points): 32 s on 4 vCPUs (AMD EPYC).", "Together these used 11 vCPU-minutes."]}}